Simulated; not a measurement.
{"property": "binding energies and charge levels of a defect pair", "host": "bixbyite In₂O₃", "formula": "In2O3", "space_group": "Ia-3", "defect": "C on a site of O next to Zr on a site of In", "symbol": "C_O–Zr_In", "method": "The defects' values and the gaps are calculated by DFT, and not measured. The main ones are the hybrid HSE06's, with PBE0's and r²SCAN's beside them where those were obtained. The program is the DFT code, a plane-wave PAW code, at 420 eV, with one mean-value k-point in each supercell. In every functional the cell is held at r²SCAN's lattice, and the host's sites and the distances between them are r²SCAN's. At each charge r²SCAN relaxed many starts in the small cell (sites, bonds made or broken, spins and random moves), and the best of those in the main cell. HSE06 then relaxed the best few at the charges that might be stable, with further starts where a carrier might settle on one atom. PBE0, whose gap is wider, relaxed HSE06's lowest states again. Charged cells have Kumagai and Oba's correction (Phys. Rev. B 89, 195205), by our own code, with the static permittivity. Band edges are the perfect crystal's in the same functional, a hybrid's from a coarse mesh plus r²SCAN's change to a fine one, and they aren't shifted to the measured gap. As a check of the size, r²SCAN's lowest structures were relaxed again in the large cell. There is no spin–orbit coupling, dispersion term or vibrational energy. Each run's spin is collinear and fixed. Open shells with no net spin were tried only on dangling bonds in a covalent crystal, or where some moments had turned over by themselves. Holes on separate anions were mostly tried only with parallel spins, so their net spin is undecided.", "known_error": "Against 60 measured levels of pairs, most of them in Si and none a deep one in an oxide, this method's HSE06 missed by 0.09 eV on average and by at most 0.42, so close levels or spins may be in the wrong order, and 14 of the 60 came out metastable or at or beyond a band's edge. Against 18 measured binding energies HSE06 missed by 0.21 eV on average and by at most 0.74, nearly always binding too strongly. Other functionals' values weren't checked against measurements. Levels in wide-gap oxides and nitrides are probably less sure, since they move with the share of exact exchange. The large cell moved about 95% of r²SCAN's levels and bindings by 0.09 eV or less, though it tends to move a layered host's further. Searching 61 defects again, with three times the random moves, found a lower state in HSE06 for 5 of them, by 0.2 to 0.5 eV, and at 7 of 183 stable charges.", "definitions": "The two parts are nearest neighbours of their kinds of site, except where an atom has left its site and joins them, and an interstitial lies beside its partner or on an atom beside it. A binding energy is the separate parts' energy less the pair's, so it's positive where they attract. At a fixed charge the parts share it in the cheapest way that their counted states allow, which may leave a hole (h⁺) or an electron (e⁻) to the crystal. At a given Fermi level each has its own stable charge, and electrons come and go at that level. A neutral defect is the lowest of its neutral state and its charged ones with their carriers given to the crystal, at the band's edge or self-trapped. Each charge has the lowest sites, shape and spin that were found for it, so a level may join states on unlike sites. Levels are thermodynamic. Stable charges, structures and unlabelled values are HSE06's. A level at or just beyond an edge is of a localised state, and may lie inside the real gap, above all where HSE06's is too narrow. Another functional's values are for the same charges, from its own valence band, and may lie outside its own gap. They're left out where no such state was obtained in it, or its lowest isn't counted. A state isn't counted if a carrier has over 30% of its weight spread on the far half of the atoms, so shallow, hydrogen-like levels are missing, and such a donor or acceptor shows as charged across the gap. Nor is one in which the host breaks down at an extreme charge, by joining its anions with more holes than the parts bring or by further atoms leaving their sites, though most that have a milder charge's shape do count, as do most pairs with v_O at +2. Such states weren't searched in full. A state's energy is its cell's less the perfect cell's, with its electrons exchanged at the valence band's top and no reservoir for its atoms. Its nearest atoms are in Å from its middle. An atom's moment is the spin in its share of the cell, which can be a neighbour's dangling bond's. A small v is a vacancy.", "notes_with_values_in_HSE06_unless_they_name_another_method": ["Some of these results are doubtful; see the notes after them."], "band_gap_eV": {"HSE06": 2.6, "PBE0": 3.3, "r2SCAN": 1.66}, "binding_energies": {"at_fixed_charge": [{"reaction": "C_O(+6) + Zr_In(+1) → C_O–Zr_In(+7)", "binding_eV": {"HSE06": -2.27, "PBE0": -2.28, "r2SCAN": -2.29, "r2SCAN_in_the_large_cell": -2.26}}, {"reaction": "C_O(+4) + Zr_In(+1) → C_O–Zr_In(+5)", "binding_eV": {"HSE06": -1.68, "PBE0": -1.68, "r2SCAN": -1.65, "r2SCAN_in_the_large_cell": -1.56}}, {"reaction": "C_O(+2) + Zr_In(+1) + e⁻ → C_O–Zr_In(+2)", "binding_eV": {"HSE06": -0.48}}, {"reaction": "C_O(+2) + Zr_In(+1) + 3 e⁻ → C_O–Zr_In(0)", "binding_eV": {"HSE06": -0.25}}], "by_fermi_level_in_HSE06": [{"fermi_level": "the host's own trapped hole's", "reaction": "C_O(+6) + Zr_In(+1) → C_O–Zr_In(+7)", "binding_eV": {"HSE06": -2.27}}, {"fermi_level": "mid-gap", "reaction": "C_O(+6) + Zr_In(+1) + 2 e⁻ → C_O–Zr_In(+5)", "binding_eV": {"HSE06": -1.76}}, {"fermi_level": "the conduction band's bottom", "reaction": "C_O(+2) + Zr_In(+1) + 3 e⁻ → C_O–Zr_In(0)", "binding_eV": {"HSE06": -0.25}}], "between_neutral_defects_in_HSE06": {"binding_eV": {"HSE06": -0.25}, "with_their_carriers_in_the_crystal": ["C_O(+2)", "Zr_In(+1)"]}}, "stable_charges_in_HSE06": [7, 5, 2, 0], "charge_transition_levels": [{"transition": "(+7/+5)", "above_valence_band_eV": {"HSE06": 1.05, "PBE0": 1.42, "r2SCAN": 0.07, "r2SCAN_in_the_large_cell": 0.06}, "below_conduction_band_in_HSE06_eV": 1.55}, {"transition": "(+5/+2)", "above_valence_band_eV": {"HSE06": 1.96, "PBE0": 2.34, "r2SCAN": 1.13, "r2SCAN_in_the_large_cell": 1.19}, "below_conduction_band_in_HSE06_eV": 0.64}, {"transition": "(+2/0)", "above_valence_band_eV": {"HSE06": 2.49, "PBE0": 2.87, "r2SCAN": 1.65, "r2SCAN_in_the_large_cell": 1.67}, "below_conduction_band_in_HSE06_eV": 0.11}], "levels_of_metastable_charges_between": [{"transition": "(+7/+6)", "above_valence_band_eV": {"HSE06": 1.26, "r2SCAN": 0.25}, "below_conduction_band_in_HSE06_eV": 1.34}, {"transition": "(+6/+5)", "above_valence_band_eV": {"HSE06": 0.83, "r2SCAN": -0.11}, "below_conduction_band_in_HSE06_eV": 1.77}, {"transition": "(+5/+4)", "above_valence_band_eV": {"HSE06": 1.98, "PBE0": 2.36, "r2SCAN": 1.12, "r2SCAN_in_the_large_cell": 1.2}, "below_conduction_band_in_HSE06_eV": 0.62}, {"transition": "(+4/+3)", "above_valence_band_eV": {"HSE06": 2.0, "PBE0": 2.37, "r2SCAN": 1.07, "r2SCAN_in_the_large_cell": 1.14}, "below_conduction_band_in_HSE06_eV": 0.61}, {"transition": "(+3/+2)", "above_valence_band_eV": {"HSE06": 1.9, "PBE0": 2.29, "r2SCAN": 1.2, "r2SCAN_in_the_large_cell": 1.24}, "below_conduction_band_in_HSE06_eV": 0.7}, {"transition": "(+2/+1)", "above_valence_band_eV": {"HSE06": 2.52, "PBE0": 2.91, "r2SCAN": 1.76, "r2SCAN_in_the_large_cell": 1.79}, "below_conduction_band_in_HSE06_eV": 0.08}, {"transition": "(+1/0)", "above_valence_band_eV": {"HSE06": 2.46, "PBE0": 2.83, "r2SCAN": 1.54, "r2SCAN_in_the_large_cell": 1.56}, "below_conduction_band_in_HSE06_eV": 0.14}], "levels_at_or_just_beyond_an_edge_in_HSE06": [{"transition": "(0/-1)", "above_valence_band_eV": {"HSE06": 2.8, "PBE0": 3.2, "r2SCAN": 2.13, "r2SCAN_in_the_large_cell": 2.14}, "below_conduction_band_in_HSE06_eV": -0.2, "below_conduction_band_in_PBE0_eV": 0.1}], "parts_alone": {"C_O": {"stable_charges_in_HSE06": [6, 4, 2], "charge_transition_levels": [{"transition": "(+6/+4)", "above_valence_band_eV": {"HSE06": 1.34, "PBE0": 1.72, "r2SCAN": 0.39, "r2SCAN_in_the_large_cell": 0.41}, "below_conduction_band_in_HSE06_eV": 1.26}, {"transition": "(+4/+2)", "above_valence_band_eV": {"HSE06": 2.24, "PBE0": 2.63, "r2SCAN": 1.45}, "below_conduction_band_in_HSE06_eV": 0.36}], "levels_of_metastable_charges_between": [{"transition": "(+6/+5)", "above_valence_band_eV": {"HSE06": 1.45, "PBE0": 1.84, "r2SCAN": 0.59, "r2SCAN_in_the_large_cell": 0.53}, "below_conduction_band_in_HSE06_eV": 1.16}, {"transition": "(+5/+4)", "above_valence_band_eV": {"HSE06": 1.24, "PBE0": 1.6, "r2SCAN": 0.19, "r2SCAN_in_the_large_cell": 0.3}, "below_conduction_band_in_HSE06_eV": 1.36}, {"transition": "(+3/+2)", "above_valence_band_eV": {"HSE06": 1.51, "r2SCAN": 0.74}, "below_conduction_band_in_HSE06_eV": 1.1}], "levels_at_or_just_beyond_an_edge_in_HSE06": [{"transition": "(+2/-1)", "above_valence_band_eV": {"HSE06": 2.73, "PBE0": 3.11, "r2SCAN": 1.87}, "below_conduction_band_in_HSE06_eV": -0.13, "below_conduction_band_in_PBE0_eV": 0.19}]}, "Zr_In": {"stable_charges_in_HSE06": [1], "charge_transition_levels": []}}, "states": [{"method": "HSE06", "charge": 7, "stable_for_fermi_levels_eV": [0.0, 1.05], "net_spin_μB": 0, "structure": "One Zr lies 0.33 Å from a 6-fold site of In, with 5 O at 1.90 to 2.20 Å and 1 C at 2.72 Å. One C lies between the sites, with 4 O at 1.37 to 1.41 Å and 1 Zr at 2.72 Å. A 4-fold site of O is empty, 2.50 Å from the Zr and 2.52 Å from the C. Those two atoms are 2.72 Å apart. Of the host's other atoms, these have drawn apart: In–O from 2.23 to 3.03 Å, O–In from 2.21 to 3.33 Å and In–O from 2.21 to 3.28 Å.", "energy_eV": {"HSE06": 1718.721}, "of_which_Kumagai_Oba_correction_eV": 6.891, "nearest_atoms": ["Zr 1.40 -0.38 -0.47", "C -1.31 -0.53 -0.61", "O -2.03 -1.34 -1.44", "O -0.49 0.32 -1.33", "O -2.13 0.24 0.20", "O -0.45 -1.29 0.22", "O 2.19 -1.93 -1.23", "O 2.36 0.36 1.06", "O 2.20 0.86 -1.80", "In 1.61 1.95 2.33", "In -1.50 2.21 -0.43", "In -1.73 -0.98 2.11", "O -0.13 2.69 3.12", "O -2.89 -2.27 0.98", "In -1.44 -0.68 -3.46", "In -1.51 -3.40 -0.31", "In -4.17 -1.07 -0.31"], "next_state_found": {"method": "HSE06", "higher_by_eV": {"HSE06": 0.43}, "net_spin_μB": 0, "structure": "One C lies between the sites, with 3 O at 1.26 to 1.28 Å and 1 Zr at 2.69 Å. One Zr lies on a 6-fold site of In, with 6 O at 1.95 to 2.34 Å and 1 C at 2.69 Å. A 4-fold site of O is empty, 2.95 Å from the C and 4.41 Å from the Zr. Those two atoms are 2.69 Å apart. Of the host's other atoms, these have drawn apart: O–In from 2.21 to 3.49 Å."}}, {"method": "HSE06", "charge": 6, "stable_for_fermi_levels_eV": null, "net_spin_μB": 1, "structure": "One Zr lies 0.30 Å from a 6-fold site of In, with 5 O at 1.90 to 2.22 Å and 1 C at 2.74 Å. One C lies between the sites, with 4 O at 1.37 to 1.42 Å and 1 Zr at 2.74 Å. A 4-fold site of O is empty, 2.46 Å from the Zr and 2.59 Å from the C. Those two atoms are 2.74 Å apart. Of the host's other atoms, these have drawn apart: In–O from 2.23 to 2.94 Å, O–In from 2.21 to 3.35 Å and In–O from 2.21 to 3.35 Å. Its largest moments, in μB, are 0.19 on In and 0.14 on In.", "energy_eV": {"HSE06": 1719.985}, "of_which_Kumagai_Oba_correction_eV": 5.158}, {"method": "HSE06", "charge": 5, "stable_for_fermi_levels_eV": [1.05, 1.96], "net_spin_μB": 0, "structure": "One O lies between the sites, with 1 C at 1.26 Å, 2 O at 2.15 to 2.69 Å and 2 In at 2.20 to 2.37 Å. One Zr lies on a 6-fold site of In, with 5 O at 1.94 to 2.14 Å. One C lies between the sites, with 2 O at 1.26 to 1.28 Å and 1 In at 2.19 Å. A 4-fold site of O is empty, 2.23 Å from the O, 2.43 Å from the Zr and 1.75 Å from the C. A 4-fold site of O is empty, 1.31 Å from the O, 5.36 Å from the Zr and 2.54 Å from the C. The two empty sites are 3.30 Å apart.", "energy_eV": {"HSE06": 1720.818}, "of_which_Kumagai_Oba_correction_eV": 3.616, "nearest_atoms": ["O -0.21 -1.06 0.68", "Zr 1.14 2.39 -1.78", "C -0.99 -0.70 -0.25", "O -2.09 -1.37 -0.32", "O 2.60 3.24 -2.74", "O 0.39 1.02 -3.09", "O 2.39 1.28 -0.60", "O 0.29 3.35 -0.17", "O -0.15 3.72 -2.87", "In -1.15 -0.21 -2.38", "In 1.64 0.10 0.96", "In -1.22 2.37 0.99", "In -1.28 -0.22 3.11", "In -1.36 -3.11 1.01", "In 1.16 -2.98 3.59", "O -0.11 -1.42 4.35", "O 0.20 1.15 2.15", "O -0.14 -4.16 2.29", "O -2.50 -1.82 2.29", "O 2.51 -1.47 -0.03", "O 0.10 -3.77 -0.50"], "next_state_found": {"method": "HSE06", "higher_by_eV": {"HSE06": 0.06}, "net_spin_μB": 0, "structure": "One C lies between the sites, with 3 O at 1.26 to 1.28 Å and 1 Zr at 2.68 Å. One Zr lies 0.34 Å from a 6-fold site of In, with 6 O at 1.97 to 2.31 Å and 1 C at 2.68 Å. A 4-fold site of O is empty, 3.11 Å from the C and 4.45 Å from the Zr. Those two atoms are 2.68 Å apart. Of the host's other atoms, these have drawn apart: O–In from 2.21 to 3.33 Å."}}, {"method": "HSE06", "charge": 4, "stable_for_fermi_levels_eV": null, "net_spin_μB": 1, "structure": "One O lies between the sites, with 1 C at 1.36 Å, 3 In at 2.14 to 2.70 Å and 2 O at 2.21 to 2.65 Å. One Zr lies on a 6-fold site of In, with 5 O at 1.95 to 2.16 Å. One C lies between the sites, with 2 O at 1.36 to 1.37 Å and 2 In at 2.23 to 2.60 Å. A 4-fold site of O is empty, 2.20 Å from the O, 2.38 Å from the Zr and 1.41 Å from the C. A 4-fold site of O is empty, 1.28 Å from the O, 5.32 Å from the Zr and 2.60 Å from the C. The two empty sites are 3.30 Å apart. Its largest moments, in μB, are 0.48 on C, 0.13 on O and 0.11 on O.", "energy_eV": {"HSE06": 1722.796}, "of_which_Kumagai_Oba_correction_eV": 2.309}, {"method": "HSE06", "charge": 3, "stable_for_fermi_levels_eV": null, "net_spin_μB": 2, "structure": "One C lies between the sites, with 1 O at 1.31 Å and 3 In at 2.20 to 2.58 Å. One Zr lies on a 6-fold site of In, with 6 O at 2.01 to 2.28 Å. A 4-fold site of O is empty, 1.06 Å from the C and 4.15 Å from the Zr. Those two atoms are 3.23 Å apart. Of the host's other atoms, these have drawn apart: In–O from 2.23 to 3.13 Å. Its largest moments, in μB, are 1.11 on C, 0.36 on O and 0.10 on In.", "energy_eV": {"HSE06": 1724.794}, "of_which_Kumagai_Oba_correction_eV": 1.351}, {"method": "HSE06", "charge": 2, "stable_for_fermi_levels_eV": [1.96, 2.49], "net_spin_μB": 1, "structure": "One C lies between the sites, with 1 O at 1.39 Å and 2 In at 2.11 to 2.29 Å. One Zr lies on a 6-fold site of In, with 6 O at 2.01 to 2.23 Å. A 4-fold site of O is empty, 1.07 Å from the C and 4.12 Å from the Zr. Those two atoms are 3.13 Å apart. Of the host's other atoms, these have drawn apart: In–O from 2.23 to 3.14 Å. Its largest moments, in μB, are 0.62 on C and 0.14 on O.", "energy_eV": {"HSE06": 1726.697}, "of_which_Kumagai_Oba_correction_eV": 0.615, "nearest_atoms": ["C -0.66 -0.02 -0.34", "Zr 2.12 0.71 0.91", "O 0.23 0.99 -0.01", "O 1.13 -0.73 1.90", "O 3.59 1.52 2.10", "O 3.13 -0.75 -0.13", "In -0.60 0.38 -2.41", "In -0.41 -2.02 0.76", "O 3.06 1.94 -0.62", "O 0.90 2.02 2.24", "In -3.01 0.15 0.85", "In -2.76 -2.22 -1.86", "O -4.03 -1.09 -0.64", "O -1.89 -3.32 -0.24", "O -1.81 -1.09 2.23", "O -2.02 -0.85 -3.39", "O -1.91 1.68 1.84"], "next_state_found": {"method": "HSE06", "higher_by_eV": {"HSE06": 0.26}, "net_spin_μB": 1, "structure": "One Zr lies 0.31 Å from a 6-fold site of In, with 5 O at 2.08 to 2.13 Å and 1 C at 2.15 Å. One C lies 0.72 Å from a 4-fold site of O, with 1 O at 1.40 Å, 1 Zr at 2.15 Å and 2 In at 2.28 to 2.43 Å. Those two atoms are 2.15 Å apart. Of the host's other atoms, these have drawn apart: In–O from 2.23 to 3.21 Å. Its largest moments, in μB, are 0.57 on C and 0.16 on O."}}, {"method": "HSE06", "charge": 1, "stable_for_fermi_levels_eV": null, "net_spin_μB": 0, "structure": "One Zr lies on a 6-fold site of In, with 5 O at 2.09 to 2.16 Å and 1 C at 2.10 Å. One C lies 0.67 Å from a 4-fold site of O, with 1 O at 1.55 Å, 1 Zr at 2.10 Å and 2 In at 2.22 to 2.23 Å. Those two atoms are 2.10 Å apart. Of the host's other atoms, these have drawn apart: In–O from 2.23 to 3.14 Å.", "energy_eV": {"HSE06": 1729.216}, "of_which_Kumagai_Oba_correction_eV": 0.171}, {"method": "HSE06", "charge": 0, "stable_for_fermi_levels_eV": [2.49, 2.6], "net_spin_μB": 1, "structure": "One Zr lies on a 6-fold site of In, with 5 O at 2.05 to 2.22 Å and 1 C at 2.38 Å. One C lies on a 4-fold site of O, with 3 In at 2.13 to 2.17 Å and 1 Zr at 2.38 Å. Those two atoms are 2.38 Å apart. Its largest moments, in μB, are 0.77 on C.", "energy_eV": {"HSE06": 1731.676}, "of_which_Kumagai_Oba_correction_eV": 0, "nearest_atoms": ["Zr 0.65 0.76 -0.64", "C -0.65 -0.76 0.64", "O 2.23 -0.08 0.35", "O 2.13 1.72 -1.73", "O -0.03 2.10 0.82", "O -0.02 -0.45 -2.21", "In -1.60 -1.80 -0.95", "In -1.61 0.71 1.91", "In 0.93 -1.47 1.95", "O -0.57 2.19 -1.82", "O -0.26 -0.22 3.48", "O -2.60 -2.96 0.61"], "next_state_found": {"method": "HSE06", "higher_by_eV": {"HSE06": 0.04}, "net_spin_μB": 1, "structure": "One C lies on a 4-fold site of O, with 3 In at 2.14 to 2.38 Å and 1 Zr at 2.18 Å. One Zr lies on a 6-fold site of In, with 5 O at 2.06 to 2.24 Å and 1 C at 2.18 Å. Those two atoms are 2.18 Å apart. Its largest moments, in μB, are 0.68 on C."}}, {"method": "HSE06", "charge": -1, "stable_for_fermi_levels_eV": null, "net_spin_μB": 0, "structure": "One C lies on a 4-fold site of O, with 1 Zr at 2.12 Å and 3 In at 2.12 to 2.18 Å. One Zr lies on a 6-fold site of In, with 5 O at 2.10 to 2.26 Å and 1 C at 2.12 Å. Those two atoms are 2.12 Å apart.", "energy_eV": {"HSE06": 1734.479}, "of_which_Kumagai_Oba_correction_eV": 0.109}], "search": {"charges_tried": [-3, -2, -1, 0, 1, 2, 3, 4, 5, 6, 7, 8], "r2SCAN_relaxations_in_the_small_cell": 677, "r2SCAN_relaxations_in_the_main_cell": 72, "HSE06_relaxations": 43}, "host_crystal": {"lattice": "relaxed in r²SCAN", "primitive_cell_Å": ["5.0785 5.0785 5.0785", "5.0785 -5.0785 -5.0785", "-5.0785 5.0785 -5.0785"], "atoms_Å": ["In 0.0000 0.0000 0.0000", "In 0.0000 5.0785 0.0000", "In 0.0000 0.0000 -5.0785", "In 5.0785 0.0000 0.0000", "In -2.1945 5.0785 -2.5393", "In 7.2731 0.0000 -2.5393", "In 2.1945 0.0000 -2.5393", "In 2.8840 5.0785 -2.5393", "In 2.5393 2.8840 0.0000", "In 2.5393 2.1945 -5.0785", "In 7.6178 2.1945 0.0000", "In -2.5393 2.8840 -5.0785", "In 0.0000 2.5393 -7.2731", "In 5.0785 2.5393 2.1945", "In 5.0785 2.5393 -2.8840", "In 0.0000 2.5393 -2.1945", "O 0.9685 1.4232 -3.7361", "O 4.1100 3.6553 -1.3424", "O -0.9685 3.6553 -3.7361", "O 6.0471 1.4232 -1.3424", "O 0.9685 8.7339 -1.3424", "O 4.1100 -3.6553 -3.7361", "O -0.9685 6.5017 -1.3424", "O 6.0471 -1.4232 -3.7361", "O 1.3424 6.0471 -3.6553", "O 3.7361 -0.9685 -1.4232", "O 1.3424 4.1100 -1.4232", "O 3.7361 0.9685 -3.6553", "O 3.7361 6.0471 3.6553", "O 1.3424 -0.9685 -8.7339", "O 3.7361 4.1100 1.4232", "O 1.3424 0.9685 -6.5017", "O 1.4232 6.4210 0.9685", "O 3.6553 -1.3424 -6.0471", "O 3.6553 6.4210 -0.9685", "O 1.4232 -1.3424 -4.1100", "O 3.6553 3.7361 -4.1100", "O 1.4232 1.3424 -0.9685", "O 1.4232 3.7361 -6.0471", "O 3.6553 1.3424 0.9685"], "static_permittivity_in_r2SCAN_xx_yy_zz": [10.5, 10.5, 10.5], "supercells": {"small": {"atoms": 80, "nearest_image_Å": 10.2}, "main": {"atoms": 160, "nearest_image_Å": 14.4, "matrix": [[-1, 1, 0], [-1, -1, -2], [-1, -2, -1]], "k_point": [-0.02, 0.52, -0.25]}, "large": {"atoms": 320, "nearest_image_Å": 17.6}}}, "notes_on_the_results": {"notes_with_values_in_HSE06_unless_they_name_another_method": ["C_O–Zr_In(+7) moves, in r²SCAN, by -0.24 eV in the large cell, so its energy isn't converged with the size.", "C_O–Zr_In(+7) has a charge correction of 6.9 eV, so its energy is less sure.", "C_O–Zr_In(+7) fits a point charge poorly, so its correction may be off by 0.3 eV, by a rough estimate.", "C_O–Zr_In(+5) has more of the host's atoms off their sites than at -1, so its further carriers may be held by the rearranged host as much as by the defect.", "C_O–Zr_In(+5) moves, in r²SCAN, by -0.25 eV in the large cell, so its energy isn't converged with the size.", "C_O–Zr_In(+5) has a charge correction of 3.6 eV, so its energy is less sure.", "C_O–Zr_In(+5) fits a point charge poorly, so its correction may be off by 0.2 eV, by a rough estimate.", "C_O–Zr_In(+2) has rearranged so that its parts' sites are 4.03 Å apart, against 2.14 Å for the nearest such sites, so its binding and levels aren't those of a plain pair on nearest sites. One on neighbouring sites was 0.26 eV higher.", "C_O(+6) moves, in r²SCAN, by -0.20 eV in the large cell, so its energy isn't converged with the size.", "C_O(+6) has a charge correction of 5.0 eV, so its energy is less sure.", "C_O(+6) fits a point charge poorly, so its correction may be off by 0.3 eV, by a rough estimate.", "C_O(+4) has a state in which atoms of the host have joined or left their sites, which isn't counted, whether the host or a guest holds the further holes. It would lie under the less positive charges for a Fermi level below 2.35 eV. The state that is given lies 0.23 eV above it.", "In HSE06 the host traps a hole by itself, 0.11 eV from the band's edge, so a further one that a defect holds no more than 0.05 eV deeper isn't counted."]}, "run_times": ["search of many r²SCAN relaxations, four at a time, in the small cell, 16 runs (80 atoms): 534 to 2,563 s each on 16 vCPUs (AMD EPYC).", "r²SCAN relaxation, in the main cell, 81 runs: 64 to 347 s each on 8 vCPUs (AMD EPYC, Intel Xeon).", "HSE06 band edges, in the primitive cell (40 atoms): 15 s on 32 vCPUs (AMD EPYC).", "r²SCAN band edges, in the primitive cell, 2 runs (40 atoms): 7 to 12 s each on 32 vCPUs (AMD EPYC).", "HSE06 relaxation, in the main cell, 44 runs: 6 to 27 s each on one H100.", "r²SCAN relaxation, in the large cell: 54 s on 32 vCPUs (AMD EPYC).", "r²SCAN relaxation, in the large cell, 8 runs: 7 to 13 s each on one H100.", "PBE0 relaxation, in the main cell, 9 runs: 6 to 11 s each on one H100.", "PBE0 band edges, in the primitive cell (40 atoms): 12 s on 32 vCPUs (AMD EPYC)."]}